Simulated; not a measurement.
{"formula": "Sr2Ni2ZrS5", "space_group": "C2/m", "property": "magnetic ground state among collinear orders", "method": {"name": "r²SCAN", "program": "dft", "known_error": "On metals of V to Ni other than oxides and halides in our tests, it told rightly whether a magnet has a net moment or is an antiferromagnet in 82 of 96, made strong magnets' net moments 14% too large on average, and gave moments to 13 of 22 that have no magnetic order. Its competing phases and elements may have used one too. Put on one zero, their energies agreed within 0.13 meV per atom in nine of ten, but about one magnetic run in fifty ended in another state."}, "notes": ["The moments are spins alone, and a site's is that within a sphere whose radius is about 0.4 of its atom's shortest bond.", "A label such as S2 counts that element's sites, in the structure's order.", "Without a U, r²SCAN can turn an insulating sulfide or selenide with moments into a metal, as r²SCAN did GaV₄S₈ in our tests, though most such metals had no gap in HSE06 either.", "r²SCAN can give a metal moments that are too large, or that the real one lacks, and can choose the wrong order."], "caution": "Some of these results are doubtful; see the notes after them.", "values": {"magnetic_order": "antiferromagnetic", "kind_of_order_is_decided_in_this_method": true, "net_moment_μB_per_formula_unit": 0.0, "site_moments_μB": {"Ni": [0.73, -0.73], "Zr": [0.13, -0.13], "S2": [0.05, -0.05], "S3": [0.03, -0.03]}, "list_of_orders": [{"order": "parallel spins", "energy_meV_per_magnetic_atom": 0}, {"order": "the ground state's order (spins opposed in all of the Ni–Ni pairs at 4.55 Å, none at 4.61 Å and all at 5.29 Å)", "energy_meV_per_magnetic_atom": 2.0}, {"order": "spins opposed in none of the Ni–Ni pairs at 4.55 Å, none at 4.61 Å and all at 5.29 Å", "energy_meV_per_magnetic_atom": 3.7}, {"order": "spins opposed in all of the Ni–Ni pairs at 4.55 Å, none at 4.61 Å and none at 5.29 Å", "energy_meV_per_magnetic_atom": 4.0}]}, "structure": {"cell": {"a": 13.049, "b": 3.845, "c": 8.736, "beta": 114.27}, "sites": [["Sr", "4i", 0.1762, 0, 0.6956], ["Ni", "4i", 0.448, 0, 0.7198], ["Zr", "2a", 0, 0, 0], ["S", "2d", 0, 0.5, 0.5], ["S", "4i", 0.1497, 0, 0.3096], ["S", "4i", 0.3838, 0, 0.0623]], "relaxed_in": "r²SCAN", "starting_structure": "a calculated one, made by putting other elements into a structure from the Materials Project or the Crystallography Open Database and relaxing it with the learned potential PET-OMat"}, "ground_state": {"method": "r²SCAN", "program": "dft", "energy_above_hull_meV_per_atom": 48}, "notes_on_the_results": {"notes": ["By their coarse meshes of k-points, the list's energies can be several meV off.", "Spins are parallel out to 4.51 Å, and opposed in all of the Ni–Ni pairs at 4.57 Å and in all at 5.37 Å. The spins form (001) layers 3.5 to 4.5 Å apart, two up and two down. The pairs that S bridges at over 140° are Ni–S–Ni at 4.57 Å (180°), all opposed.", "This is the lowest state found from 14 collinear starts. The list's distances and energies, per Ni, are from rougher runs with fewer k-points, on the structure relaxed from parallel spins. With the two compared states relaxed and with the full k-points, this state lies 8.6 meV per Ni below parallel spins. The list leaves out further states, from +12.3 up.", "This order ends lower than in the list, after a relaxation that strains the crystal by up to 1.4% and shifts atoms by up to 0.04 Å."]}}